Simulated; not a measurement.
{"material": "Rh(111) on SrO-ended SrTiO₃(001) (cubic perovskite structure)", "family": "metal films on oxides and halides", "design": {"metal": "Rh(111)", "substrate": "SrTiO3(001):SrO"}, "interface": "Rh(111) on SrO-ended SrTiO₃(001) (cubic perovskite structure)", "metal_structure": "fcc", "model": "A clean film on a clean face, at 0 K. It is strained to a common cell with at least six of its atoms to a layer, and never to a smaller one or a multiple of that, even where the two lattices match, so it usually meets the face at many different sites. The work of adhesion is the work to part them, or twice the metal's surface energy if that is less. The contact angle follows from it by the Young–Dupré equation.", "method": "r²SCAN+rVV10 with PAW at 450 eV, in the DFT code. The learned potential PET-MAD searched for the face's reconstruction and the film's placing, and DFT relaxed the lowest that it found, with the ceramic's lower half held and the film's outer layers rigid. There is no dipole correction. Each material's crystal and surface energy, and an insulator's band edges, were calculated once beforehand, and aren't among this design's timed runs.", "check_against_measurements": {"summary": "The work of adhesion was compared with published wetting, mostly read at second hand (Harding 1970, Ogino 1973, Li 1992, Gladkikh 2015, and others). Nearly all is of liquid drops, whose works were divided by 0.78, the median ratio of the liquids' measured tensions to the calculated surface energies. On 46 pairs, changes were 0.73 J/m² off, against 0.84 for predicting none, but changes of substrate alone were no better than predicting none, and Fe, Co and Ni on silica came out about 1 J/m² too low. So the least change is supported only for a change of metal. A single contact angle, fitted to all pairs, does better, at 0.60. Pairs that reacted in the laboratory were left out, though some are allowed here, such as Ti on MgO. The angle was not scored, and the height and the barrier are unchecked. Three pairs that were found later, on Y₂O₃ and BaTiO₃, were missed by 0.4 to 0.6 J/m², and leave those figures nearly as they are. Only 16 of the listed crystals were compared, so the rest are unchecked, as are films of Sb, Bi and compounds.", "properties": {"work of adhesion": {"bar": "missed, with an error in a change of 0.73 J/m² where at most 0.45 was allowed, and 73% of signs right where 80% were needed", "least_change_taken_as_resolved": "0.8 J/m²"}}, "failed": {"a work of adhesion's change between two substrates": "an error in a change of 0.68 J/m², against a bar of 0.45 and 0.60 for predicting no change"}}, "warnings": ["There is no Hubbard U, and no spin unless the metal is a magnet, so electrons that pass to the oxide's cations are poorly described."], "work_of_adhesion_J_per_m2": 1.03, "work_to_part_J_per_m2": 1.03, "work_to_part_before_sides_relax_J_per_m2": 1.33, "work_to_part_by_PET_MAD_J_per_m2": 0.74, "contact_angle_degrees": 128, "metal_surface_energy_J_per_m2": 2.67, "ceramic_surface_energy_mean_of_both_faces_J_per_m2": 1.43, "first_layer_above_highest_ceramic_atom_angstrom": 2.45, "first_layer_to_nearest_ceramic_atom": {"Rh–Sr": {"least_angstrom": 2.92, "mean_angstrom": 3.22}, "Rh–O": {"least_angstrom": 2.14, "mean_angstrom": 3.02}, "Rh–Ti": {"least_angstrom": 4.24, "mean_angstrom": 4.77}}, "in_the_top_angstrom_of_a_cell_of_the_bare_face": "1 O and 1 Sr", "area_angstrom2": 75.9, "film_principal_strains": [0.0287, -0.0101], "angle_as_laid_between_film_shortest_in_plane_bond_and_face_shortest_repeat_degrees": 14.0, "k_mesh": [5, 2, 1], "electron_barrier_with_HSE06_edges_eV": 1.38, "ceramic_HSE06_gap_on_its_mesh_eV": 3.36, "barrier_range_over_the_middle_atoms_eV": 0.36, "barrier_definition": "The bulk's HSE06 conduction edge, lined up on the electrostatic potential at the slab's middle atoms, less the slab's r²SCAN+rVV10 Fermi level. The range is the span of those atoms' line-ups. That span is between single sites of a thin, relaxed slab, and isn't the mean's error. In 173 test designs the innermost atoms alone moved the mean by at most about 0.25 eV.", "bulk_HSE06_and_r2SCAN_edges_seconds_on_16_CPUs": 19, "structure_relaxed_by_PET_MAD": {"cell_angstrom": [[3.897, 3.897, 0.0], [-11.691, 7.794, 0.0], [0.0, 0.0, 29.937]], "elements": ["Sr", "Sr", "Sr", "Sr", "Sr", "O", "O", "O", "O", "O", "Ti", "Ti", "Ti", "Ti", "Ti", "O", "O", "O", "O", "O", "O", "O", "O", "O", "O", "Sr", "Sr", "Sr", "Sr", "Sr", "O", "O", "O", "O", "O", "Ti", "Ti", "Ti", "Ti", "Ti", "O", "O", "O", "O", "O", "O", "O", "O", "O", "O", "Sr", "Sr", "Sr", "Sr", "Sr", "O", "O", "O", "O", "O", "Ti", "Ti", "Ti", "Ti", "Ti", "O", "O", "O", "O", "O", "O", "O", "O", "O", "O", "Rh", "Rh", "Rh", "Rh", "Rh", "Rh", "Rh", "Rh", "Rh", "Rh", "Rh", "Rh", "Rh", "Rh", "Rh", "Rh", "Rh", "Rh", "Rh", "Rh", "Rh", "Rh", "Rh", "Rh", "Rh", "Rh", "Rh", "Rh", "Rh", "Rh", "Rh", "Rh", "Rh", "Rh", "Rh", "Rh", "Rh", "Rh", "Rh", "Rh", "Rh", "Rh", "Rh", "Rh", "Rh", "Rh", "Rh", "Rh"], "positions_angstrom": [[-7.791, 7.783, 15.048], [-3.909, 3.9, 15.123], [-3.914, 7.803, 15.1], [-11.676, 7.772, 15.11], [-0.007, 3.893, 15.124], [-5.921, 5.924, 15.374], [-2.019, 2.027, 15.213], [-1.896, 5.796, 15.212], [-5.831, 9.731, 15.192], [2.042, 1.855, 15.383], [-5.85, 5.843, 13.317], [-1.966, 1.957, 13.378], [-1.944, 5.832, 13.37], [-5.849, 9.739, 13.354], [-9.745, 9.738, 13.329], [-7.783, 5.843, 13.266], [-0.0, 5.841, 13.228], [-3.913, 5.848, 13.351], [-7.798, 9.742, 13.274], [0.02, 1.944, 13.37], [-5.843, 7.784, 13.266], [-1.947, 3.898, 13.226], [-5.847, 3.914, 13.352], [-9.743, 7.799, 13.275], [1.956, 3.879, 13.371], [-7.796, 7.793, 11.307], [-3.887, 3.884, 11.312], [-3.894, 7.788, 11.312], [-0.006, 0.003, 11.315], [-0.013, 3.906, 11.313], [-5.83, 5.829, 11.36], [-1.912, 1.912, 11.318], [-1.981, 5.879, 11.314], [-5.845, 9.743, 11.304], [1.932, 1.965, 11.367], [-5.846, 5.846, 9.406], [-1.949, 1.949, 9.406], [-1.949, 5.846, 9.406], [-5.846, 9.743, 9.406], [1.948, 1.949, 9.406], [-7.794, 5.846, 9.406], [0.0, 5.846, 9.406], [-3.897, 5.846, 9.406], [-7.794, 9.743, 9.406], [0.0, 1.949, 9.406], [-5.846, 7.794, 9.406], [-1.949, 3.897, 9.406], [-5.846, 3.897, 9.406], [-9.743, 7.794, 9.406], [1.948, 3.897, 9.406], [-7.781, 7.809, 7.338], [-3.884, 3.912, 7.338], [-3.884, 7.809, 7.338], [0.014, 0.015, 7.338], [0.014, 3.912, 7.338], [-5.857, 5.836, 7.431], [-1.96, 1.939, 7.431], [-1.96, 5.836, 7.431], [-5.857, 9.734, 7.431], [1.937, 1.939, 7.431], [-5.798, 5.894, 5.595], [-1.901, 1.997, 5.595], [-1.901, 5.894, 5.595], [-5.798, 9.791, 5.595], [1.996, 1.997, 5.595], [-7.84, 5.808, 5.501], [-0.046, 5.808, 5.501], [-3.943, 5.808, 5.501], [-7.84, 9.705, 5.501], [-0.046, 1.911, 5.501], [-5.888, 7.754, 5.5], [-1.991, 3.857, 5.5], [-1.991, 7.754, 5.5], [-9.785, 7.754, 5.5], [1.906, 3.857, 5.5], [-1.611, 7.44, 17.988], [-8.763, 16.554, 17.988], [-4.2, 8.094, 18.02], [0.349, 9.399, 17.989], [-10.648, 14.544, 17.979], [-7.412, 11.304, 18.021], [-2.896, 12.637, 17.948], [-2.192, 9.982, 17.462], [-10.021, 11.978, 17.992], [-5.533, 13.323, 17.466], [-4.847, 10.688, 17.948], [-8.083, 13.915, 17.993], [-1.156, 8.944, 20.061], [-12.176, 14.14, 20.113], [-3.714, 9.606, 20.082], [-3.099, 6.99, 20.139], [-10.248, 16.067, 20.113], [-6.959, 12.838, 20.091], [-6.33, 10.221, 20.134], [-1.815, 11.504, 20.081], [-9.571, 13.462, 20.131], [-8.946, 10.852, 20.092], [-4.396, 12.184, 20.03], [-7.639, 15.428, 20.096], [-0.691, 10.429, 22.25], [-0.042, 7.831, 22.25], [-3.29, 11.078, 22.25], [-2.64, 8.48, 22.25], [-1.99, 5.882, 22.25], [-6.537, 14.326, 22.25], [-5.888, 11.728, 22.25], [-5.238, 9.13, 22.25], [-9.135, 14.975, 22.25], [-8.486, 12.377, 22.25], [-7.836, 9.779, 22.25], [-11.084, 13.027, 22.25], [-1.558, 7.398, 24.437], [-8.702, 16.491, 24.437], [-4.156, 8.047, 24.437], [0.391, 9.346, 24.437], [-10.651, 14.542, 24.437], [-7.403, 11.295, 24.437], [-2.856, 12.594, 24.437], [-2.207, 9.996, 24.437], [-10.001, 11.944, 24.437], [-5.454, 13.243, 24.437], [-4.805, 10.645, 24.437], [-8.053, 13.893, 24.437]]}, "structure_relaxed_by_DFT": {"cell_angstrom": [[3.897, 3.897, 0.0], [-11.691, 7.794, 0.0], [0.0, 0.0, 29.937]], "elements": ["Sr", "Sr", "Sr", "Sr", "Sr", "O", "O", "O", "O", "O", "Ti", "Ti", "Ti", "Ti", "Ti", "O", "O", "O", "O", "O", "O", "O", "O", "O", "O", "Sr", "Sr", "Sr", "Sr", "Sr", "O", "O", "O", "O", "O", "Ti", "Ti", "Ti", "Ti", "Ti", "O", "O", "O", "O", "O", "O", "O", "O", "O", "O", "Sr", "Sr", "Sr", "Sr", "Sr", "O", "O", "O", "O", "O", "Ti", "Ti", "Ti", "Ti", "Ti", "O", "O", "O", "O", "O", "O", "O", "O", "O", "O", "Rh", "Rh", "Rh", "Rh", "Rh", "Rh", "Rh", "Rh", "Rh", "Rh", "Rh", "Rh", "Rh", "Rh", "Rh", "Rh", "Rh", "Rh", "Rh", "Rh", "Rh", "Rh", "Rh", "Rh", "Rh", "Rh", "Rh", "Rh", "Rh", "Rh", "Rh", "Rh", "Rh", "Rh", "Rh", "Rh", "Rh", "Rh", "Rh", "Rh", "Rh", "Rh", "Rh", "Rh", "Rh", "Rh", "Rh", "Rh"], "positions_angstrom": [[-7.79, 7.79, 15.041], [-3.898, 3.898, 15.067], [-3.907, 7.805, 15.062], [-11.677, 7.78, 15.068], [-0.008, 3.905, 15.07], [-5.918, 5.914, 15.392], [-2.011, 2.01, 15.211], [-1.907, 5.804, 15.201], [-5.842, 9.741, 15.195], [2.036, 1.858, 15.4], [-5.849, 5.849, 13.292], [-1.957, 1.957, 13.35], [-1.942, 5.839, 13.342], [-5.845, 9.742, 13.339], [-9.737, 9.737, 13.3], [-7.785, 5.845, 13.268], [-0.001, 5.844, 13.222], [-3.917, 5.849, 13.33], [-7.802, 9.742, 13.27], [0.018, 1.945, 13.347], [-5.846, 7.785, 13.27], [-1.948, 3.897, 13.223], [-5.849, 3.916, 13.329], [-9.743, 7.802, 13.268], [1.952, 3.877, 13.348], [-7.794, 7.794, 11.292], [-3.886, 3.885, 11.293], [-3.894, 7.791, 11.292], [-0.003, 0.003, 11.295], [-0.011, 3.908, 11.295], [-5.837, 5.836, 11.358], [-1.915, 1.914, 11.322], [-1.982, 5.877, 11.317], [-5.846, 9.742, 11.313], [1.935, 1.961, 11.363], [-5.846, 5.846, 9.406], [-1.949, 1.949, 9.406], [-1.949, 5.846, 9.406], [-5.846, 9.743, 9.406], [1.948, 1.949, 9.406], [-7.794, 5.846, 9.406], [0.0, 5.846, 9.406], [-3.897, 5.846, 9.406], [-7.794, 9.743, 9.406], [0.0, 1.949, 9.406], [-5.846, 7.794, 9.406], [-1.949, 3.897, 9.406], [-5.846, 3.897, 9.406], [-9.743, 7.794, 9.406], [1.948, 3.897, 9.406], [-7.781, 7.809, 7.338], [-3.884, 3.912, 7.338], [-3.884, 7.809, 7.338], [0.014, 0.015, 7.338], [0.014, 3.912, 7.338], [-5.857, 5.836, 7.431], [-1.96, 1.939, 7.431], [-1.96, 5.836, 7.431], [-5.857, 9.734, 7.431], [1.937, 1.939, 7.431], [-5.798, 5.894, 5.595], [-1.901, 1.997, 5.595], [-1.901, 5.894, 5.595], [-5.798, 9.791, 5.595], [1.996, 1.997, 5.595], [-7.84, 5.808, 5.501], [-0.046, 5.808, 5.501], [-3.943, 5.808, 5.501], [-7.84, 9.705, 5.501], [-0.046, 1.911, 5.501], [-5.888, 7.754, 5.5], [-1.991, 3.857, 5.5], [-1.991, 7.754, 5.5], [-9.785, 7.754, 5.5], [1.906, 3.857, 5.5], [-1.602, 7.416, 17.915], [-8.762, 16.552, 17.912], [-4.192, 8.083, 17.957], [0.375, 9.391, 17.917], [-10.651, 14.543, 17.901], [-7.423, 11.312, 17.959], [-2.869, 12.648, 17.881], [-2.198, 9.991, 17.515], [-10.026, 11.99, 17.919], [-5.524, 13.315, 17.523], [-4.859, 10.659, 17.88], [-8.096, 13.92, 17.919], [-1.155, 8.94, 20.004], [-12.175, 14.139, 20.056], [-3.718, 9.602, 20.017], [-3.097, 6.987, 20.079], [-10.25, 16.063, 20.056], [-6.965, 12.836, 20.025], [-6.329, 10.218, 20.079], [-1.817, 11.501, 20.016], [-9.572, 13.461, 20.08], [-8.948, 10.851, 20.024], [-4.399, 12.185, 19.967], [-7.642, 15.428, 20.039], [-0.692, 10.429, 22.172], [-0.042, 7.831, 22.172], [-3.29, 11.079, 22.172], [-2.64, 8.481, 22.172], [-1.991, 5.883, 22.172], [-6.537, 14.326, 22.172], [-5.888, 11.728, 22.172], [-5.238, 9.13, 22.172], [-9.135, 14.976, 22.172], [-8.486, 12.378, 22.172], [-7.836, 9.78, 22.172], [-11.084, 13.027, 22.172], [-1.558, 7.398, 24.359], [-8.702, 16.492, 24.359], [-4.156, 8.048, 24.359], [0.391, 9.347, 24.359], [-10.651, 14.543, 24.359], [-7.403, 11.295, 24.359], [-2.857, 12.594, 24.359], [-2.207, 9.996, 24.359], [-10.001, 11.945, 24.359], [-5.455, 13.244, 24.359], [-4.805, 10.646, 24.359], [-8.053, 13.894, 24.359]]}, "run_times": ["search of a film's placings with PET-MAD (123 atoms): 108 s on 16 vCPUs (Intel Xeon).", "r²SCAN+rVV10 relaxation of a slab, 5 runs (48 to 123 atoms): 57 to 509 s each on 16 vCPUs (AMD EPYC, Intel Xeon).", "r²SCAN+rVV10 levels of a slab (123 atoms): 134 s on 16 vCPUs (AMD EPYC)."]}